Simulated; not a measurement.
{"material": "Sr₀.₅Pb₀.₅Hf₀.₇₅Sn₀.₂₅O₃/Ba₀.₅Pb₀.₅ZrO₃ on Sr₀.₅Pb₀.₅Hf₀.₇₅Sn₀.₂₅O₃(001)", "family": "junctions of perovskite oxides", "design": {"substrate": "Sr0.5Pb0.5Hf0.75Sn0.25O3", "face": "001", "first": "Sr0.5Pb0.5Hf0.75Sn0.25O3", "second": "Ba0.5Pb0.5ZrO3"}, "junction": "Sr₀.₅Pb₀.₅Hf₀.₇₅Sn₀.₂₅O₃/Ba₀.₅Pb₀.₅ZrO₃ on Sr₀.₅Pb₀.₅Hf₀.₇₅Sn₀.₂₅O₃(001)", "structure": "perovskite", "substrate": "Sr₀.₅Pb₀.₅Hf₀.₇₅Sn₀.₂₅O₃", "face": "(001)", "method": {"program": "dft", "version": "0.2.0 for most permittivities and relaxations of superlattices", "settings": "PAW at 520 eV. Each layer is relaxed in r²SCAN as a strained bulk crystal. Its band edges are those of a dielectric-dependent hybrid, which is PBE0 with its share of exact exchange set once to the inverse of the layer's electronic permittivity in r²SCAN. r²SCAN adds the shifts from a finer k-mesh and from spin–orbit coupling. The potentials at the atoms of an r²SCAN superlattice line up the two layers, whose middles are held while the interfaces relax, and the barriers are the mean of its two interfaces'."}, "check_against_measurements": {"summary": "The barrier for holes was compared with five measured junctions (Schafranek et al., 2011; Treske et al., 2015; Baniecki et al., 2017; Kim et al., 2019; Hoffmann et al., 2026), which are too few for a verdict. Two of the five are photoemission values that their authors think 0.3 and 0.4 eV too small, and two more junctions were left out since laboratories disagree. Its mean error was 0.58 eV in a value, more than the measured values' mean size of 0.34 eV, and 0.43 eV in a change between two junctions, which beats predicting no change (0.73 eV) only through one of the five. Two barriers calculated as 1.1 eV were measured as 0.16 and 0.30 eV, and one calculated as −0.54 eV as 0.15 eV. HSE06, which hadn't been chosen beforehand, did better on the same five, with 0.37 eV in a value and 0.16 eV in a change. The barrier for electrons did worse than predicting no change, with a mean error of 1.2 eV on six junctions, whose values were derived from valence offsets and gaps, or from tunnelling fits that their authors call underestimates (Kim et al., 2017 and 2019; Cho et al., 2021). Alloys and the gaps are unchecked.", "properties": {"barrier for holes": {"bar": "missed, with too few cases, an error in a change of 0.43 eV, against a bar of 0.35 and 0.73 for predicting no change, and an error in a value of 0.58 eV, against a bar of 0.17", "least_change_taken_as_resolved": "0.75 eV"}}, "failed": {"barrier for electrons": "an error in a change of 0.83 eV, against a bar of 0.13 and 0.27 for predicting no change"}}, "warnings": "An alloy is one small ordered cell, the interfaces are undoped, and the atoms don't vibrate. Whether a layer could be grown, or would relax its strain, separate or take another structure, is untested. Each bulk layer keeps a centre of inversion, so a ferroelectric is calculated unpolarised. The superlattice's free planes can polarise. In five junctions with a titanate, barring their moves in the plane changed the r²SCAN line-up by up to 0.05 eV. Relaxed in the DFT code's r²SCAN, eleven alloys' lattice constants lay from 0.1% below to 0.8% above the interpolated ones, so an alloy's strains can be out by that much. Two B cations in equal amounts are in rock-salt order, whose gap may be far from a random alloy's. The layers share an AO plane at one interface and a BO₂ plane at the other, and the barriers are the mean of the two. Those planes leave no charge even where the cations' valences differ, so any electron gas is left out.", "definitions": "The barrier for electrons is the second layer's conduction edge less the first's, and that for holes is the first's valence edge less the second's. Of the four methods, the last is the result, and the only one that the check against measurements speaks of. The substrate only sets the lattice in the plane. Strain is positive under tension, against a lattice that in an alloy is interpolated linearly between calculated ones.", "barriers_from_the_first_layer_into_the_second_eV": {"r²SCAN": {"electrons": -0.713, "holes": 0.133}, "HSE06": {"electrons": -0.601, "holes": 0.128}, "dielectric-dependent hybrid": {"electrons": -0.653, "holes": 0.065}, "that hybrid with spin–orbit coupling": {"electrons": -0.244, "holes": 0.068}}, "calculated_alignment": "between straddling and staggered, as one barrier is under 0.1 eV", "layers": [{"material": "Sr₀.₅Pb₀.₅Hf₀.₇₅Sn₀.₂₅O₃", "is_an_ordered_model_of_an_alloy": true, "strains_along_the_cell_vectors_in_the_plane_percent": [0.0, 0.0], "principal_strains_in_the_plane_percent": [0.0, 0.0], "strain_along_the_growth_percent": -0.06, "mean_bonds_A": {"Hf–O": 2.082, "Sn–O": 2.068}, "mean_B_O_B_angles_degrees": {"in the plane": 159.2, "across the plane": 158.9}, "electronic_permittivity_r2scan": 4.78, "share_of_exact_exchange": 0.209, "orbitals_of_the_edges_r2scan": {"valence": {"O 2p": 0.757, "Pb 6s": 0.233}, "conduction": {"O 2s": 0.116, "O 2p": 0.117, "Hf 5s": 0.006, "Hf 6s": 0.014, "Hf 5d": 0.091, "Sn 5p": 0.016, "Sr 5s": 0.071, "Pb 6p": 0.564}}, "gap_eV": {"r²SCAN": 3.877, "HSE06": 4.503, "dielectric-dependent hybrid": 4.9, "that hybrid with spin–orbit coupling": 4.365}, "structure_before_relaxing_A": {"symbols": ["O", "O", "O", "O", "O", "O", "O", "O", "O", "O", "O", "O", "Hf", "Hf", "Hf", "Sn", "Sr", "Pb", "Sr", "Pb"], "cell": [[5.783, 0.0, 0.0], [0.0, 5.783, 0.0], [0.0, 0.0, 8.178]], "positions": [[1.301175, 1.590325, -0.20446], [4.192675, 1.301175, 0.20446], [1.590325, 4.481825, -0.20446], [4.481825, 4.192675, 0.20446], [0.289136, 0.0, 2.0445], [2.602364, 2.8915, 2.0445], [1.301175, 1.590325, 4.29346], [4.192675, 1.301175, 3.88454], [1.590325, 4.481825, 4.29346], [4.481825, 4.192675, 3.88454], [-0.289136, 0.0, 6.1335], [3.180636, 2.8915, 6.1335], [0.0, 0.0, 0.0], [2.8915, 2.8915, 0.0], [0.0, 0.0, 4.089], [2.8915, 2.8915, 4.089], [2.8915, 0.0, 2.0445], [0.0, 2.8915, 2.0445], [2.8915, 0.0, 6.1335], [0.0, 2.8915, 6.1335]]}, "structure_after_relaxing_A": {"symbols": ["O", "O", "O", "O", "O", "O", "O", "O", "O", "O", "O", "O", "Hf", "Hf", "Hf", "Sn", "Sr", "Pb", "Sr", "Pb"], "cell": [[5.783, 0.0, 0.0], [-0.0, 5.783, 0.0], [0.001567, 0.004894, 8.173407]], "positions": [[1.277208, 1.62288, 7.862235], [4.123724, 1.234958, 0.242609], [1.660843, 4.552936, 7.930798], [4.507359, 4.165015, 0.311172], [0.377148, 0.067279, 2.045591], [2.515433, 2.931963, 2.052189], [1.325855, 1.58059, 4.408262], [4.161381, 1.284502, 3.833168], [1.623186, 4.503392, 4.340239], [4.458712, 4.207305, 3.765145], [5.407419, -0.062385, 6.127817], [3.269134, 2.855932, 6.121219], [0.0, -0.0, 0.0], [2.8915, 2.8915, 0.0], [0.000784, 0.002447, 4.086704], [2.892284, 2.893947, 4.086704], [2.910649, -0.12377, 2.052465], [-0.046904, 2.81614, 2.053733], [2.873918, 0.128664, 6.120942], [0.048471, 2.971754, 6.119674]]}}, {"material": "Ba₀.₅Pb₀.₅ZrO₃", "is_an_ordered_model_of_an_alloy": true, "strains_along_the_cell_vectors_in_the_plane_percent": [-1.92, -1.92], "principal_strains_in_the_plane_percent": [-1.92, -1.92], "strain_along_the_growth_percent": 1.96, "mean_bonds_A": {"Zr–O": 2.097}, "mean_B_O_B_angles_degrees": {"in the plane": 161.1, "across the plane": 165.1}, "electronic_permittivity_r2scan": 5.16, "share_of_exact_exchange": 0.194, "orbitals_of_the_edges_r2scan": {"valence": {"O 2p": 0.774, "Pb 6s": 0.219}, "conduction": {"O 2p": 0.017, "Zr 4d": 0.948, "Pb 6p": 0.03}}, "gap_eV": {"r²SCAN": 3.297, "HSE06": 4.03, "dielectric-dependent hybrid": 4.312, "that hybrid with spin–orbit coupling": 4.189}, "structure_before_relaxing_A": {"symbols": ["O", "O", "O", "O", "O", "O", "O", "O", "O", "O", "O", "O", "Zr", "Zr", "Zr", "Zr", "Ba", "Pb", "Ba", "Pb"], "cell": [[5.783, 0.0, 0.0], [0.0, 5.783, 0.0], [0.0, 0.0, 8.436388]], "positions": [[1.301175, 1.590325, -0.21089], [4.192675, 1.301175, 0.21089], [1.590325, 4.481825, -0.21089], [4.481825, 4.192675, 0.21089], [0.289178, 0.0, 2.109097], [2.602322, 2.8915, 2.109097], [1.301175, 1.590325, 4.429084], [4.192675, 1.301175, 4.007304], [1.590325, 4.481825, 4.429084], [4.481825, 4.192675, 4.007304], [-0.289178, 0.0, 6.327291], [3.180678, 2.8915, 6.327291], [0.0, 0.0, 0.0], [2.8915, 2.8915, 0.0], [0.0, 0.0, 4.218194], [2.8915, 2.8915, 4.218194], [2.8915, 0.0, 2.109097], [0.0, 2.8915, 2.109097], [2.8915, 0.0, 6.327291], [0.0, 2.8915, 6.327291]]}, "structure_after_relaxing_A": {"symbols": ["O", "O", "O", "O", "O", "O", "O", "O", "O", "O", "O", "O", "Zr", "Zr", "Zr", "Zr", "Ba", "Pb", "Ba", "Pb"], "cell": [[5.783, 0.0, 0.0], [0.0, 5.783, 0.0], [0.0, 0.0, 8.50232]], "positions": [[1.239696, 1.651847, 8.264226], [4.12228, 1.230751, 0.000265], [1.66072, 4.552249, 8.502055], [4.543304, 4.131153, 0.238094], [0.130778, 0.245294, 2.12558], [2.645667, 2.761038, 2.12558], [1.239696, 1.651847, 4.489254], [4.12228, 1.230751, 4.250895], [1.66072, 4.552249, 4.251425], [4.543304, 4.131153, 4.013066], [5.652222, -0.245294, 6.37674], [3.137333, 3.021962, 6.37674], [0.0, -0.0, -0.0], [2.8915, 2.8915, -0.0], [0.0, -0.0, 4.25116], [2.8915, 2.8915, 4.25116], [2.949591, -0.058182, 2.12558], [0.128003, 2.7632, 2.12558], [2.833409, 0.058182, 6.37674], [-0.128003, 3.0198, 6.37674]]}}], "superlattice": {"thicknesses_A": {"Ba₀.₅Pb₀.₅ZrO₃": 23.4, "Sr₀.₅Pb₀.₅Hf₀.₇₅Sn₀.₂₅O₃": 26.6}, "atoms_held": [1, 3, 6, 8, 11, 14, 17, 20, 23, 26, 29, 31, 34, 36, 39, 42, 45, 48, 51, 53, 56, 59, 63, 66, 70, 73, 76, 79, 82, 85, 89, 92, 95, 98, 102, 105, 108, 111, 115, 118], "structure_before_relaxing_A": {"symbols": ["O", "O", "O", "O", "O", "O", "O", "O", "O", "O", "O", "O", "O", "O", "O", "O", "O", "O", "O", "O", "O", "O", "O", "O", "O", "O", "O", "O", "O", "O", "O", "O", "O", "Zr", "Zr", "Zr", "Zr", "Zr", "Zr", "Zr", "Zr", "Zr", "Zr", "Zr", "Ba", "Ba", "Ba", "Pb", "Pb", "Pb", "Ba", "Ba", "Pb", "Pb", "Pb", "O", "O", "O", "O", "O", "O", "O", "O", "O", "O", "O", "O", "O", "O", "O", "O", "O", "O", "O", "O", "O", "O", "O", "O", "O", "O", "O", "O", "O", "O", "O", "O", "O", "O", "O", "O", "O", "O", "O", "Hf", "Hf", "Hf", "Hf", "Hf", "Hf", "Hf", "Hf", "Hf", "Hf", "Sn", "Sn", "Sn", "Sr", "Sr", "Sr", "Pb", "Pb", "Pb", "Sr", "Sr", "Sr", "Sr", "Pb", "Pb", "Pb"], "cell": [[5.783, 0.0, 0.0], [0.0, 5.783, 0.0], [0.005093, 0.015906, 49.944953]], "positions": [[1.244789, 1.667753, 49.706859], [1.239696, 1.651847, 8.264226], [1.239696, 1.651847, 16.766546], [4.12228, 1.230751, 8.502585], [4.12228, 1.230751, 17.004905], [1.665813, 4.568154, 49.944688], [1.66072, 4.552249, 8.502055], [1.66072, 4.552249, 17.004375], [4.543304, 4.131153, 8.740414], [4.543304, 4.131153, 17.242734], [0.130778, 0.245294, 2.12558], [0.130778, 0.245294, 10.6279], [0.130778, 0.245294, 19.13022], [2.645667, 2.761038, 2.12558], [2.645667, 2.761038, 10.6279], [2.645667, 2.761038, 19.13022], [1.239696, 1.651847, 4.489254], [1.239696, 1.651847, 12.991574], [1.239696, 1.651847, 21.493894], [4.12228, 1.230751, 4.250895], [4.12228, 1.230751, 12.753215], [4.12228, 1.230751, 21.255535], [1.66072, 4.552249, 4.251425], [1.66072, 4.552249, 12.753745], [1.66072, 4.552249, 21.256065], [4.543304, 4.131153, 4.013066], [4.543304, 4.131153, 12.515386], [4.543304, 4.131153, 21.017706], [5.652222, 5.537706, 6.37674], [5.652222, 5.537706, 14.87906], [3.137333, 3.021962, 6.37674], [3.137333, 3.021962, 14.87906], [3.137333, 3.021962, 23.38138], [0.0, 0.0, -0.0], [5.783, 5.783, 8.50232], [5.783, 5.783, 17.00464], [2.8915, 2.8915, 8.50232], [2.8915, 2.8915, 17.00464], [5.783, 5.783, 4.25116], [5.783, 5.783, 12.75348], [5.783, 5.783, 21.2558], [2.8915, 2.8915, 4.25116], [2.8915, 2.8915, 12.75348], [2.8915, 2.8915, 21.2558], [2.949591, 5.724818, 2.12558], [2.949591, 5.724818, 10.6279], [2.949591, 5.724818, 19.13022], [0.128003, 2.7632, 2.12558], [0.128003, 2.7632, 10.6279], [0.128003, 2.7632, 19.13022], [2.833409, 0.058182, 6.37674], [2.833409, 0.058182, 14.87906], [5.654997, 3.0198, 6.37674], [5.654997, 3.0198, 14.87906], [5.654997, 3.0198, 23.38138], [1.276033, 1.619209, 25.11356], [1.2776, 1.624103, 33.286967], [1.279167, 1.628997, 41.460374], [4.124116, 1.236181, 25.667341], [4.125683, 1.241075, 33.840748], [4.12725, 1.245969, 42.014155], [4.123724, 1.234958, 0.242609], [1.659668, 4.549265, 25.182123], [1.661235, 4.554159, 33.35553], [1.662802, 4.559053, 41.528937], [4.507751, 4.166238, 25.735904], [4.509318, 4.171132, 33.909311], [4.510885, 4.176026, 42.082718], [4.507359, 4.165015, 0.311172], [0.37754, 0.068502, 27.470323], [0.379107, 0.073396, 35.64373], [0.380674, 0.07829, 43.817137], [2.515825, 2.933186, 27.476921], [2.517392, 2.93808, 35.650328], [2.518959, 2.942974, 43.823735], [1.326247, 1.581813, 29.832994], [1.327814, 1.586707, 38.006401], [1.329381, 1.591601, 46.179808], [4.161773, 1.285725, 29.2579], [4.16334, 1.290619, 37.431307], [4.164907, 1.295513, 45.604714], [1.623578, 4.504615, 29.764971], [1.625145, 4.509509, 37.938378], [1.626712, 4.514403, 46.111785], [4.459104, 4.208528, 29.189877], [4.460671, 4.213422, 37.363284], [4.462238, 4.218316, 45.536691], [5.406244, 5.716944, 23.379142], [5.407811, 5.721838, 31.552549], [5.409378, 5.726732, 39.725956], [5.410945, 5.731626, 47.899363], [3.269526, 2.857155, 31.545951], [3.271093, 2.862049, 39.719358], [3.27266, 2.866943, 47.892765], [5.783392, 5.784223, 25.424732], [5.784959, 5.789117, 33.598139], [5.786526, 5.794011, 41.771546], [2.891892, 2.892723, 25.424732], [2.893459, 2.897617, 33.598139], [2.895026, 2.902511, 41.771546], [2.8915, 2.8915, -0.0], [5.784176, 5.78667, 29.511436], [5.785743, 5.791564, 37.684843], [5.78731, 5.796458, 45.85825], [2.892676, 2.89517, 29.511436], [2.894243, 2.900064, 37.684843], [2.89581, 2.904958, 45.85825], [2.911041, 5.660453, 27.477197], [2.912608, 5.665347, 35.650604], [2.914175, 5.670241, 43.824011], [5.736488, 2.817363, 27.478465], [5.738055, 2.822257, 35.651872], [5.739622, 2.827151, 43.825279], [2.872743, 0.124993, 23.372267], [2.87431, 0.129887, 31.545674], [2.875877, 0.134781, 39.719081], [2.877444, 0.139675, 47.892488], [0.048863, 2.972977, 31.544406], [0.05043, 2.977871, 39.717813], [0.051997, 2.982765, 47.89122]]}, "structure_after_relaxing_A": {"symbols": ["O", "O", "O", "O", "O", "O", "O", "O", "O", "O", "O", "O", "O", "O", "O", "O", "O", "O", "O", "O", "O", "O", "O", "O", "O", "O", "O", "O", "O", "O", "O", "O", "O", "Zr", "Zr", "Zr", "Zr", "Zr", "Zr", "Zr", "Zr", "Zr", "Zr", "Zr", "Ba", "Ba", "Ba", "Pb", "Pb", "Pb", "Ba", "Ba", "Pb", "Pb", "Pb", "O", "O", "O", "O", "O", "O", "O", "O", "O", "O", "O", "O", "O", "O", "O", "O", "O", "O", "O", "O", "O", "O", "O", "O", "O", "O", "O", "O", "O", "O", "O", "O", "O", "O", "O", "O", "O", "O", "O", "Hf", "Hf", "Hf", "Hf", "Hf", "Hf", "Hf", "Hf", "Hf", "Hf", "Sn", "Sn", "Sn", "Sr", "Sr", "Sr", "Pb", "Pb", "Pb", "Sr", "Sr", "Sr", "Sr", "Pb", "Pb", "Pb"], "cell": [[5.783, 0.0, 0.0], [0.0, 5.783, 0.0], [0.005093, 0.015906, 49.944953]], "positions": [[1.269268, 1.660774, 49.711162], [1.239696, 1.651847, 8.264226], [1.241223, 1.646846, 16.761811], [4.12228, 1.230751, 8.502585], [4.124518, 1.232661, 17.036773], [1.691348, 4.577517, 49.790167], [1.66072, 4.552249, 8.502055], [1.660541, 4.550751, 16.989198], [4.543304, 4.131153, 8.740414], [4.540174, 4.129683, 17.241358], [0.169992, 0.209855, 2.13926], [0.130778, 0.245294, 10.6279], [0.165295, 0.217537, 19.137951], [2.607652, 2.804454, 2.116904], [2.645667, 2.761038, 10.6279], [2.610874, 2.797649, 19.140022], [1.236718, 1.649255, 4.499535], [1.239696, 1.651847, 12.991574], [1.234222, 1.666665, 21.517674], [4.120517, 1.232208, 4.218163], [4.12228, 1.230751, 12.753215], [4.087059, 1.192264, 21.231237], [1.657926, 4.550069, 4.281764], [1.66072, 4.552249, 12.753745], [1.707109, 4.592816, 21.438522], [4.539034, 4.126915, 4.018247], [4.543304, 4.131153, 12.515386], [4.583954, 4.099489, 20.949049], [5.640826, 5.543678, 6.380404], [5.652222, 5.537706, 14.87906], [3.141153, 3.012605, 6.375367], [3.137333, 3.021962, 14.87906], [3.228841, 2.939462, 23.351883], [-0.005339, -0.012545, 0.010694], [5.783, 5.783, 8.50232], [5.784417, 5.776826, 17.011746], [2.8915, 2.8915, 8.50232], [2.884406, 2.890653, 17.008359], [5.782418, 5.775633, 4.253364], [5.783, 5.783, 12.75348], [5.78163, 5.776726, 21.278122], [2.882042, 2.88963, 4.249334], [2.8915, 2.8915, 12.75348], [2.921474, 2.895666, 21.270394], [2.938074, 5.716334, 2.123234], [2.949591, 5.724818, 10.6279], [2.945276, 5.71529, 19.144007], [0.098017, 2.749891, 2.160603], [0.128003, 2.7632, 10.6279], [0.109634, 2.748948, 19.105736], [2.835704, 0.058789, 6.37732], [2.833409, 0.058182, 14.87906], [5.655289, 3.019069, 6.383166], [5.654997, 3.0198, 14.87906], [5.775885, 2.980592, 23.317519], [1.276466, 1.620237, 25.077066], [1.2776, 1.624103, 33.286967], [1.276412, 1.632319, 41.454738], [4.121988, 1.228125, 25.594618], [4.125683, 1.241075, 33.840748], [4.123655, 1.240674, 42.005617], [4.107258, 1.222336, 0.073417], [1.678691, 4.564896, 25.218086], [1.661235, 4.554159, 33.35553], [1.666478, 4.561769, 41.541178], [4.51598, 4.161585, 25.726742], [4.509318, 4.171132, 33.909311], [4.515165, 4.172813, 42.085845], [4.551649, 4.116602, 0.329062], [0.363897, 0.089673, 27.457474], [0.379107, 0.073396, 35.64373], [0.372532, 0.102401, 43.814883], [2.527342, 2.902921, 27.469697], [2.517392, 2.93808, 35.650328], [2.527507, 2.912837, 43.823511], [1.322701, 1.585069, 29.832729], [1.327814, 1.586707, 38.006401], [1.329363, 1.593087, 46.194965], [4.157802, 1.278166, 29.263249], [4.16334, 1.290619, 37.431307], [4.161437, 1.292042, 45.656032], [1.630357, 4.50882, 29.740599], [1.625145, 4.509509, 37.938378], [1.638163, 4.526649, 46.064434], [4.465982, 4.202726, 29.178345], [4.460671, 4.213422, 37.363284], [4.466673, 4.217027, 45.529932], [5.463024, 5.630719, 23.346436], [5.412642, 5.717459, 31.54848], [5.409378, 5.726732, 39.725956], [5.458263, 5.673053, 47.900479], [3.267578, 2.863851, 31.542865], [3.271093, 2.862049, 39.719358], [3.237058, 2.950977, 47.897261], [5.796202, 5.782002, 25.409816], [5.784959, 5.789117, 33.598139], [5.785516, 5.795084, 41.769335], [2.885412, 2.893213, 25.412522], [2.893459, 2.897617, 33.598139], [2.897268, 2.900992, 41.771934], [2.919546, 2.893359, 0.011032], [5.785131, 5.787648, 29.505325], [5.785743, 5.791564, 37.684843], [5.795835, 5.791478, 45.8533], [2.895281, 2.892651, 29.50557], [2.894243, 2.900064, 37.684843], [2.891531, 2.907427, 45.860055], [2.917274, 5.662248, 27.458094], [2.912608, 5.665347, 35.650604], [2.914523, 5.677239, 43.830429], [5.743032, 2.820962, 27.465211], [5.738055, 2.822257, 35.651872], [5.747191, 2.826636, 43.828872], [2.884674, 0.104096, 23.359518], [2.874378, 0.127058, 31.538873], [2.875877, 0.134781, 39.719081], [2.888124, 0.117787, 47.888299], [0.048066, 2.970879, 31.541638], [0.05043, 2.977871, 39.717813], [0.024062, 2.969001, 47.925957]]}}, "run_times": ["r²SCAN relaxation of a strained layer in the DFT code, 4 runs (20 atoms): 51 to 94 s each on 16 vCPUs (Intel Xeon).", "r²SCAN bands and permittivity of a strained layer in the DFT code, 2 runs (20 atoms): 194 to 242 s each on 16 vCPUs (Intel Xeon).", "r²SCAN, HSE06, dielectric-dependent hybrid and spin–orbit levels of a strained layer in the DFT code, 2 runs (20 atoms): 303 to 375 s each on 16 vCPUs (Intel Xeon).", "r²SCAN relaxation of the superlattice (120 atoms): 408 s on 16 vCPUs (Intel Xeon)."]}